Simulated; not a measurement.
{"formula": "LuBiO3", "space_group": "Pnma", "property": "doping limits", "method": {"name": "r²SCAN supercells of the charged native defects, at one k-point, corrected for their size, and set against HSE06's band edges", "program": "VASP 6.6.1, with our DFT code for the band edges and the permittivity, and pydefect 0.10.1 for the correction", "known_error": "Where two crystals' limits differed by 0.75 eV or more, the one with the lower value had reached the higher measured carrier density in 26 of 26 p-type pairs, mostly against three oxides, and 36 of 47 n-type ones, and in wide gaps the limits can be too hopeful by 0.7 eV or more."}, "notes": ["The limits are from vacancies of Lu, Bi and O; interstitial Lu, Bi and O; the antisites O on Lu, O on Bi, Lu on O, Bi on O and Bi on Lu. Net charges are in brackets, with any spin. With its electrons paired, each is taken at its usual charges, or, if it has none, at growing charges of both signs, up to one that is too great for it, and beyond 4 only as far as its ions' full charges lead. Unpaired electrons are tried where one of those states has a level for them. A listed state needn't be the defect's stable one anywhere in the gap, and at a high charge may include carriers that the host traps beside it. The supercell has 80 atoms, and its images lie 11.4 Å apart. There, at one mean-value k-point, away from Γ, VASP relaxed 90 defect structures with PBEsol, and then, with r²SCAN, each defect's best at each charge that it held. A relaxation stops, often at its first step in the second functional, once it is predicted to gain under 4 meV more in the first or 8 meV in the second, and that gain is counted. One that runs out of steps may have up to 50 meV left. The size correction (after Kumagai and Oba) uses a static permittivity of 25 to 45 by axis.", "A limit is the Fermi level at which the first of these native defects costs nothing, and says nothing of whether a dopant dissolves or is shallow.", "The remaining notes are on the crystal's structure and ground state.", "With spin–orbit coupling a gap in r²SCAN is usually too narrow, so it needn't be nearer the real one than the gap without."], "caution": "Some of these results are doubtful; see the notes after them.", "structure": {"cell": {"a": 6.122, "b": 8.282, "c": 5.683}, "sites": [["Lu", "4a", 0, 0, 0], ["Bi", "4c", 0.0333, 0.25, 0.4878], ["O", "4c", 0.4538, 0.25, 0.639], ["O", "8d", 0.1828, 0.5635, 0.669]], "relaxed_in": "r²SCAN", "starting_structure": "a calculated one from the Open Quantum Materials Database"}, "values": {"host_band_gap_eV": 3.96, "p_type_limit_above_valence_band_eV": 0.65, "n_type_limit_below_conduction_band_eV": null, "growth_for_these_limits": "the best for each doping"}, "ground_state": {"method": "r²SCAN", "program": "our DFT code", "energy_above_hull_meV_per_atom": 36, "magnetic_order": "none"}, "notes_on_the_results": {"notes": ["Aligned by the mean electrostatic potential, HSE06's valence-band top lies 0.46 eV below r²SCAN's, and its conduction-band bottom 0.17 eV above r²SCAN's, whose gap is 3.33 eV with the supercell's settings. These values leave out spin–orbit coupling, which narrows the ground state's gap by 0.46 eV. The chemical potentials are bounded by the crystal's competing phases, calculated in our DFT code with r²SCAN at 0 K, and by O₂ at 1000 K and 1 bar, with free energies from CODATA and the NIST-JANAF tables. Any lower form of its own formula is ignored. These energies put the crystal 36 meV per atom above its competing phases of other formulas, so it is taken as level with them, which narrows the chemical potentials' range or fixes them.", "p-type limit: 0.65 eV, counted from the valence-band top into the gap. With the Fermi level there, Bi on Lu (2+) costs nothing. This is with chemical potentials, counted from the elements at 0 K, of −8.00 eV for Lu, −1.56 eV for Bi and −1.10 eV for O, in equilibrium with O₂ gas at 1000 K and 1 bar, solid Bi₂O₃ from the Materials Project and solid Lu₂O₃ from the Materials Project.", "In that growth, with the Fermi level at the valence-band top, the formation energies, in the order in which the donors would pin it, are −1.31 eV for Bi on Lu (2+), −0.38 eV for Bi on Lu (+, spin 1/2), −0.46 eV for the O vacancy (2+), 0.75 eV for Bi on O (5+), 1.51 eV for interstitial Bi (5+), 2.18 eV for Lu on O (5+), 1.82 eV for interstitial Bi (4+, spin 1/2), 1.65 eV for interstitial Lu (3+), 2.63 eV for Bi on O (4+, spin 1/2), 2.22 eV for interstitial Bi (3+), 4.10 eV for Lu on O (4+, spin 1/2), 3.74 eV for Bi on O (3+), 1.69 eV for the O vacancy (+, spin 1/2), 5.08 eV for O on Lu (3+), 5.82 eV for Lu on O (3+), 4.08 eV for interstitial Bi (2+, spin 1/2), 4.19 eV for O on Lu (2+, spin 1/2), 5.70 eV for Bi on O (2+, spin 1/2), 7.70 eV for Lu on O (2+, spin 1/2), 4.75 eV for O on Lu (+), 4.82 eV for O on Bi (+), 7.28 eV for Bi on O (+) and 11.19 eV for Lu on O (+). Where a defect costs more at a greater charge, by these energies it never takes that charge with the Fermi level in the gap. For a lower form of Lu on O (+) there is only a rough estimate from PBEsol, by which it would pin the Fermi level later. Bi on Lu (2+) has 6 O at 2.14 Å, where Lu had 6 O at 2.24 Å.", "n-type limit: not settled, since the whole cell rearranged around the Bi vacancy (4−), which might pin first. The structures that did settle put it at 1.53 eV or more, counted from the conduction-band bottom into the gap. With the Fermi level at that value, the Lu vacancy (3−) costs nothing. This is with chemical potentials, counted from the elements at 0 K, of −6.44 eV for Lu, 0.00 eV for Bi and −2.14 eV for O, in equilibrium with elemental Bi, solid Bi₂O₃ from the Materials Project and solid Lu₂O₃ from the Materials Project.", "In that growth, with the Fermi level at the conduction-band bottom, the formation energies, in the order in which the acceptors would pin it, are −4.59 eV for the Lu vacancy (3−), −4.36 eV for the Bi vacancy (3−), −2.87 eV for interstitial O (2−), −6.23 eV for O on Lu (5−), −6.08 eV for O on Bi (5−), −4.10 eV for O on Bi (4−, spin 1/2), −3.75 eV for O on Lu (4−, spin 1/2), −1.93 eV for O on Bi (3−), −1.49 eV for O on Lu (3−), 1.62 eV for O on Lu (2−, spin 1/2), 2.71 eV for Bi on O (3−), 1.84 eV for O on Bi (2−, spin 1/2), 4.07 eV for Bi on O (2−, spin 1/2), 4.53 eV for O on Bi (−), 4.73 eV for O on Lu (−), 4.98 eV for Bi on O (−) and 9.37 eV for Lu on O (−). For Lu on O (3−), Lu on O (2−), a lower form of Bi on O (3−) and Bi on O (4−) there is only a rough estimate from PBEsol, by which each would pin the Fermi level later. Around the Lu vacancy (3−), its 6 nearest O (at first 2.24 Å away) move about 0.15 Å outwards.", "HSE06 often falls short in a gap this wide. DD-RSH-CAM, a hybrid whose exact exchange follows the crystal's screening in r²SCAN, puts the band edges 4.5 eV apart, by our DFT code and without spin–orbit coupling. In oxides that is often 0.5 eV or more too wide. With its edges in place of HSE06's, the same defects would give a p-type limit of 1.02 eV. In our tests on four oxides and nitrides, published n-type limits lay within about 0.2 eV of DD-RSH-CAM's, and three p-type ones between the two hybrids'.", "O on Bi (3+) and O on Bi (2+) are left out, since each doesn't hold that charge here, and takes electrons from the valence band or from distant atoms. Whether a defect holds a charge was tested only in PBEsol or r²SCAN, so a state that is left out might be held with the Fermi level between r²SCAN's band edge and HSE06's. A hole or an electron in a wide orbital that is made of a band's own states is taken to move with that band's edge from r²SCAN to HSE06. The formation energies above include that change, which is 0.92 eV for O on Lu (3+) and 0.46 eV for O on Bi (2−, spin 1/2).", "Another form of this crystal is 5 meV per atom lower, so this one may be unstable to a distortion that this supercell can't hold.", "The remaining notes are on the crystal's structure and ground state.", "Without spin–orbit coupling, a wide gap in r²SCAN of an oxide of Bi is typically within about 10% of the measured edge of absorption."]}, "run_times": {"this_property": ["Our DFT code, r²SCAN single point (20 atoms, 36 k-points): 10 s on 4 vCPUs (AMD EPYC).", "Our DFT code, HSE06 single point with band energies (20 atoms, 24 k-points, bands at 3 k-points): 95 s on 16 vCPUs (AMD EPYC).", "Our DFT code, r²SCAN single point with band energies (20 atoms, 64 k-points, bands at 4 k-points): 17 s on 4 vCPUs (AMD EPYC).", "Our DFT code, r²SCAN DFPT Γ-point phonons, permittivity and Born charges with their ground state (20 atoms, 36 k-points, further k-points of its own for the field's response): 74 s on 16 vCPUs (AMD EPYC).", "pydefect, finite-size charge corrections, 130 runs: 2 to 3 s each on 4 vCPUs, summing to 5.1 min.", "Our DFT code, r²SCAN DFPT permittivity and Born charges with their ground state (20 atoms, 36 k-points, further k-points of its own for the field's response): 23 s on 16 vCPUs (AMD EPYC).", "Our DFT code, RPA@r²SCAN dielectric matrix at one q-point with its ground state (20 atoms, 2 k-points, 1,202 empty bands, 150 eV screening cutoff): 35 s on 16 vCPUs (AMD EPYC).", "Our DFT code, DD-RSH-CAM single point (20 atoms, 24 k-points): 99 s on 16 vCPUs (AMD EPYC).", "Our DFT code, DD-RSH-CAM's screened stand-in single point with band energies (20 atoms, 24 k-points, bands at 3 k-points): 2.2 min on 16 vCPUs (AMD EPYC).", "Its runs, timed or not, include those on the perfect crystal, and any on an element, but not those behind its hull of competing phases."]}}